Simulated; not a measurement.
{"formula": "Rb5Ni2O4", "space_group": "P-1", "property": "magnetic ordering temperature, exchange couplings and magnons", "method": {"name": "r²SCAN fit to collinear orders' energies, with a classical Monte Carlo", "program": "The DFT code and UppASD 6.0.2", "known_error": "On insulators in our tests, it came within a quarter of the measured ordering temperature for 8 of 17, and was mostly too high."}, "notes": ["These values belong to the calculated collinear order, which may well not be the real one, and another order would have others.", "The couplings are from the energies of collinear orders, with the relaxed crystal held. 25 runs were made, in cells of up to 44 atoms. The k-meshes have 40 to 80 points.", "The Curie–Weiss temperature is much rougher than an ordering temperature, and can have the wrong sign where couplings compete.", "A coupling's neighbours are the number of such pairs that an atom of its first site has, on average.", "For Cr, Mn, Fe and Ni, r²SCAN's couplings are about 1.2 to 2.2 times too strong (judging by Alaei et al., arXiv:2504.15764). Classical spins order too low, which partly hides that in the temperature.", "An element's sites are numbered as they come in the structure.", "The remaining notes are on the crystal's structure and ground state.", "r²SCAN can choose the wrong magnetic order, or give one to a crystal that really has none."], "caution": "The crystal's structure or ground state is in some doubt; see the notes after the results.", "structure": {"cell": {"a": 7.024, "b": 9.188, "c": 9.47, "alpha": 61.13, "beta": 89.49, "gamma": 70.78}, "sites": [["Rb", "2i", 0.1042, 0.0653, 0.2207], ["Rb", "2i", 0.0899, 0.6679, 0.2215], ["Rb", "2i", 0.2764, 0.4424, 0.982], ["Rb", "2i", 0.372, 0.8631, 0.6304], ["Rb", "2i", 0.3864, 0.3283, 0.6191], ["Ni", "2i", 0.0109, 0.7112, 0.5732], ["Ni", "2i", 0.3698, 0.9265, 0.9667], ["O", "2i", 0.2026, 0.2855, 0.3289], ["O", "2i", 0.2284, 0.7052, 0.4809], ["O", "2i", 0.3098, 0.7598, 0.9559], ["O", "2i", 0.3326, 0.138, 0.9569]], "relaxed_in": "r²SCAN", "starting_structure": "a guess, made by putting other elements into another crystal's structure, and relaxing or resizing it with learned potentials"}, "values": {"curie_temperature_K": 12, "mean_field_temperature_K": 76, "curie_weiss_temperature_K": 66, "model_keeps_the_order": true, "magnon_bandwidth_meV": 44, "spin_wave_stiffness_meV_Å2": 19, "exchange_stiffness_pJ_per_m": 0.09, "mean_spins_with_what_they_induce_μB": {"Ni1": 1.1, "Ni2": 1.9}, "chief_couplings": [{"pair": "Ni2–Ni2", "distance_Å": 2.84, "neighbours": 1, "J_meV": 18.8}, {"pair": "Ni2–Ni2", "distance_Å": 5.04, "neighbours": 1, "J_meV": 0.18}, {"pair": "Ni1–Ni2", "distance_Å": 4.72, "neighbours": 1, "J_meV": 1.4}, {"pair": "Ni1–Ni2", "distance_Å": 5.58, "neighbours": 1, "J_meV": 0.14}, {"pair": "Ni1–Ni2", "distance_Å": 5.94, "neighbours": 1, "J_meV": 0.22}, {"pair": "Ni1–Ni2", "distance_Å": 6.25, "neighbours": 1, "J_meV": 0.28}, {"pair": "Ni1–Ni2", "distance_Å": 6.39, "neighbours": 1, "J_meV": 0.12}, {"pair": "Ni1–Ni2", "distance_Å": 6.72, "neighbours": 1, "J_meV": 0.5}, {"pair": "Ni1–Ni2", "distance_Å": 6.78, "neighbours": 1, "J_meV": 0.8}, {"pair": "Ni1–Ni2", "distance_Å": 6.99, "neighbours": 1, "J_meV": 0.07}, {"pair": "Ni1–Ni1", "distance_Å": 4.75, "neighbours": 1, "J_meV": -0.38}, {"pair": "Ni1–Ni1", "distance_Å": 4.75, "neighbours": 1, "J_meV": -0.27}, {"pair": "Ni1–Ni1", "distance_Å": 7.02, "neighbours": 2, "J_meV": 0.15}]}, "ground_state": {"method": "r²SCAN", "program": "dft", "energy_above_hull_meV_per_atom": 23, "magnetic_order": "ferromagnetic", "kind_of_order_is_decided_in_this_method": false}, "notes_on_the_results": {"notes": ["They are fitted to E = −Σ J e·e over pairs of unit vectors, so a positive J favours parallel spins. There are 16 couplings, out to 7.0 Å, which take in those of longer bonds. Of the couplings, 3 are too small to tell from none, and taken as none. The fit misses the energies by 0.03 meV per spin, where those energies span 12 meV per spin. In this method it is a metal, whose couplings can reach much further than these cells show, so the fit is rougher than an insulator's.", "All of one atom's couplings add up to: Ni1 +3.15, Ni2 +22.5 meV.", "In the model this order is stable against every small turn, so no spiral, canting or other order lies lower.", "Pairs with the small moments of Ni1 carry 30% of the couplings. Such moments change their size as they turn, which the model leaves out, so the temperatures are rough.", "The magnons are from linear spin-wave theory without anisotropy. Their stiffness is the geometric mean of three principal values that run from 8.4 to 43 meV Å². The higher magnons would be broadened by the electrons' spin flips.", "With the same couplings, quantum spins that all had one S would have mean-field and Curie–Weiss temperatures (S + 1)/S times as large as these classical ones. But the model's moments differ in size, and if the real spins do too, no such factor holds.", "The remaining notes are on the crystal's structure and ground state.", "The magnetic order is undecided, since the lowest states are too close to rank with confidence.", "Without a U, the gap in r²SCAN of a compound with moments on an open d shell can be several times too narrow."]}, "run_times": {"this_property": ["r²SCAN single point, 25 runs (spin-polarised): from 61 s (22 atoms, 80 k-points) to 5.3 min (44 atoms, 48 k-points) on 16 vCPUs (Intel Xeon), summing to 57 min.", "UppASD, classical Heisenberg Monte Carlo temperature scan with the model's ground state and spin waves (4 spins and 22 couplings per cell, supercells of some thousands of spins): 18 s on 16 vCPUs (Intel Xeon).", "Together these used 15 vCPU-hours."]}}